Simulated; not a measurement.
{"formula": "Ag2PbAlF8", "space_group": "P-1", "property": "band gap", "method": {"name": "HSE06, without phonons or spin–orbit coupling, but for the values that name the coupling", "program": "dft", "known_error": "We have no test on such magnets, and in our tests on 44 magnetic insulators of 3d metals HSE06 missed the measured gap by 0.7 eV on average."}, "notes": ["The least direct gap is taken within one spin.", "HSE06's band edges were sought on its k-mesh, at points where the ground state's bands lie at or near their edges, and where its own levels pointed to a narrower gap. So a place that symmetry doesn't fix is usually taken from those bands, and is only rough.", "That is with the moments along c, and is only an estimate, since a magnet's band edges may be other states in the two methods.", "Coordinates of k are in the reciprocal axes of the conventional cell.", "The remaining notes are on the crystal's structure and ground state.", "r²SCAN can choose the wrong magnetic order, or give one to a crystal that really has none."], "caution": "The crystal's structure or ground state is in some doubt; see the notes after the results.", "structure": {"cell": {"a": 4.685, "b": 5.237, "c": 6.975, "alpha": 93.89, "beta": 90.8, "gamma": 93.54}, "sites": [["Ag", "2i", 0.4615, 0.4844, 0.7341], ["Pb", "1a", 0, 0, 0], ["Al", "1b", 0, 0, 0.5], ["F", "2i", 0.12, 0.7889, 0.3026], ["F", "2i", 0.1529, 0.8157, 0.6819], ["F", "2i", 0.3208, 0.2141, 0.492], ["F", "2i", 0.4519, 0.26, 0.0084]], "relaxed_in": "r²SCAN", "starting_structure": "a calculated one from the Alexandria database"}, "values": {"band_gap_eV": 0.7, "gap_type": "indirect", "valence_top_at": "near k = (0.44, 0.01, 0.18)", "conduction_bottom_at": "zone-boundary point k = (0, 0.5, −0.5)", "least_direct_gap_eV": 0.8, "least_direct_gap_at": "near k = (0.3, 0.18, 0.3)", "band_gap_with_spin_orbit_eV": 0.7, "sizes_of_the_largest_moments_within_atomic_spheres_μB": {"Ag": 0.33, "F": 0.11}}, "ground_state": {"method": "r²SCAN", "program": "dft", "energy_above_hull_meV_per_atom": 65, "band_gap_eV": 0.23, "band_gap_with_spin_orbit_eV": 0.23, "magnetic_order": "ferromagnetic", "kind_of_order_is_decided_in_this_method": false}, "notes_on_the_results": {"notes": ["Both edges belong to the minority spin.", "Spin–orbit coupling doesn't change the gap in r²SCAN on this structure, and so is taken not to change HSE06's.", "The coupling changes the ground state's gap by at most a third, and on average narrows its direct gaps by under a third of the least one, so the bands are taken not to be inverted by it.", "The remaining notes are on the crystal's structure and ground state.", "The magnetic order is undecided, since the lowest states are too close to rank with confidence.", "The gap depends on the order: in r²SCAN and on the same k-points, another state, with opposed spins and no net moment, has a gap that is 0.15 eV wider."]}, "run_times": {"this_property": ["HSE06 single point with band energies, 3 runs (12 atoms, 48 k-points, spin-polarised): from 43 s (bands at 14 k-points) to 53 s (bands at 7 k-points) on 16 vCPUs (Intel Xeon), summing to 2.4 min.", "PBEsol+U single point, 2 runs (12 atoms, 18 k-points, spin-polarised): 8 to 11 s each on 4 vCPUs (Intel Xeon).", "PBEsol+U search for the lowest filling of the orbitals (12 atoms, 18 k-points, spin-polarised, light settings): 82 s on 4 vCPUs (Intel Xeon).", "Together these used 45 vCPU-minutes."]}}